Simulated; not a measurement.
{"formula": "Na4La3CeS8", "space_group": "R-3m", "property": "magnetic ordering temperature, exchange couplings and magnons", "method": {"name": "r²SCAN+rVV10 fit to collinear orders' energies, with a classical Monte Carlo", "program": "The DFT code and UppASD 6.0.2", "known_error": "Our tests had too few crystals with such spins to give its error."}, "notes": ["These values belong to the calculated collinear order, which may well not be the real one, and another order would have others.", "The couplings are from the energies of collinear orders, with the relaxed crystal held. 6 runs were made, in cells of up to 32 atoms. The k-meshes have 24 to 36 points.", "The Curie–Weiss temperature is much rougher than an ordering temperature, and can have the wrong sign where couplings compete.", "With the same couplings, quantum spins S would have mean-field and Curie–Weiss temperatures (S + 1)/S times as large as these classical ones.", "The remaining notes are on the crystal's structure and ground state.", "r²SCAN leaves the 4f electron of trivalent Ce at the Fermi level, which can make an insulator a metal. A partly filled 4f shell has several states in r²SCAN, and a calculation can end in one that is up to 0.1 eV per atom above the lowest.", "r²SCAN+rVV10 can choose the wrong magnetic order, or give one to a crystal that really has none."], "caution": "Some of these results are doubtful; see the notes after them.", "values": {"curie_temperature_K": null}, "structure": {"cell": {"a": 8.39, "c": 19.649}, "sites": [["Na", "3a", 0, 0, 0], ["Na", "9e", 0.5, 0, 0], ["La", "9d", 0.5, 0, 0.5], ["Ce", "3b", 0, 0, 0.5], ["S", "6c", 0, 0, 0.2465], ["S", "18h", 0.1654, 0.8346, 0.5795]], "relaxed_in": "r²SCAN+rVV10", "starting_structure": "a calculated one from the Alexandria database"}, "ground_state": {"method": "r²SCAN+rVV10", "program": "dft", "energy_above_hull_meV_per_atom": 0, "magnetic_order": "ferromagnetic", "kind_of_order_is_decided_in_this_method": false}, "notes_on_the_results": {"notes": ["Because of the f moments of Ce, none of the figures below is given as a value.", "They are fitted to E = −Σ J e·e over pairs of unit vectors, so a positive J favours parallel spins. There are 2 couplings, out to 8.4 Å, which take in those of longer bonds. The fit misses the energies by 0.00 meV per spin, where those energies span 0.07 meV per spin. The spins are Ce 1.0 μB, by the orders' net moments. Spin–orbit coupling is left out, and the functional describes the f moments of Ce badly, so what follows may be far from the truth. One of the orders lies 0.07 meV per spin below the calculated order.", "The chief couplings in meV, each with the first atom's number of such neighbours: Ce–Ce 0.00 (6 at 8.15 Å), −0.01 (6 at 8.39 Å).", "All of one atom's couplings add up to: Ce −0.11 meV.", "Cooled in UppASD, the model ends in a spiral or canted state, 0.08 meV per spin below this order. In that state the Ce–Ce pairs at 8.15 Å that are parallel in this order have a mean cosine of −0.10, and the Ce–Ce pairs at 8.39 Å that are parallel in this order have a mean cosine of −0.48.", "In a classical Monte Carlo (UppASD) the cooled state orders at 0.06 K, against 0.17 K in mean field. That state isn't the collinear order that was calculated. In one direction the order has next to no stiffness, so the Monte Carlo's figure depends much on the shape of the sample that was simulated, and isn't given as a value. The Curie–Weiss temperature is −0.43 K for these classical spins.", "The remaining notes are on the crystal's structure and ground state.", "The magnetic order is undecided, since the lowest states are too close to rank with confidence. The spins lie 8.1 Å or more apart and hardly couple, so they would be paramagnetic at all but the lowest temperatures.", "Beside the open 4f shell of trivalent Ce, the gap in r²SCAN+rVV10 usually opens at the 4f levels, and one of this size was typically a third of HSE06's in our tests."]}, "run_times": {"this_property": ["r²SCAN+rVV10 single point, 6 runs (32 atoms, spin-polarised): from 40 s (24 k-points) to 92 s (30 k-points) on 16 vCPUs (Intel Xeon), summing to 6.5 min.", "UppASD, classical Heisenberg Monte Carlo temperature scan with the model's ground state (1 spin and 6 couplings per cell, supercells of some thousands of spins): 26 s on 16 vCPUs (AMD EPYC).", "Together these used 1.8 vCPU-hours."]}}